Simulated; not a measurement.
{"material": "amorphous Ta₅₉Zr₄₁ oxide", "family": "amorphous high-κ oxides", "design": {"base": "Ta", "second": "Zr", "second_percent": 41, "third": null, "third_percent": 0, "fourth": null, "fourth_percent": 0, "nitrogen": 0}, "nominal_atomic_percent": {"O": 69.65, "Ta": 17.91, "Zr": 12.44}, "method": "One cell of this glass, which learned potentials quenched from the melt and DFT then relaxed. One cell's values scatter about the glass's. Springs kept the hot anions from pairing. So fast a quench leaves more disorder than a real glass has, and the composition may really crystallise or unmix. VASP then calculated the cells in r²SCAN+rVV10 at one k-point, without spin. A cell counts as relaxed if no force is over 0.15 eV/Å. A learned potential proposes how the ions follow a strain or a field, and directions in which it slides are pinned. That can leave one cell's modulus a fifth too high. The moduli are Voigt's averages, an upper bound. Neighbours are counted within 1.32 times the cation's usual distance to its three nearest anions, and their means are over the cations. The mean bond length averages each kind of bond's median. The formation energy is from the elements' crystals and molecules, whose runs had their own cutoff and k-meshes, with no correction. The electrons' responses are plain r²SCAN's. The spectrum is of independent electrons on a finer mesh, with the empty bands raised by HSE06's shift. Tauc's line is fitted where α is 30,000 to 200,000 per cm, and no gap is given where it ends well below the cells' lowest transitions. The index is at 633 nm, from ε∞ in a finite field, with that spectrum's dispersion.", "check_against_measurements": {"summary": "Against measurements on dense films and bulk glasses of oxides and oxynitrides, this method's mean error, and its root-mean-square error in a change, were: density 1% low and 5% (45 cases); Young's modulus 18% low and 21% (29 cases); index 1% high and 3% (34 cases); dielectric constant κ 3% low and 37% (76 cases); Tauc gap 13% low and 23% (31 cases, and 1 with no value). Over amorphous materials of all sorts, they were 1% high and 2% for 50 bond lengths, and 1% high and 13% for 53 coordination numbers. No formation energy or thermal conductivity was compared.", "properties": {"density": {"bar": "met", "least_change_taken_as_resolved": "12%"}, "Young's modulus": {"bar": "missed, with an error in a change of 21% (23% among films), against a bar of 11% and 64% for predicting no change", "least_change_taken_as_resolved": "26%"}, "refractive index": {"bar": "missed, with an error in a change of 4.1% among films, against a bar of 3.5% and 19% for predicting no change", "least_change_taken_as_resolved": "7%"}, "dielectric constant κ": {"bar": "missed, with an error in a change of 37% (45% among films), against a bar of 15% and 90% for predicting no change", "least_change_taken_as_resolved": "57%"}, "Tauc gap": {"bar": "missed, with an error in a change of 23%, against a bar of 9% and 39% for predicting no change", "least_change_taken_as_resolved": "26%"}, "mean bond length": {"bar": "missed, with an error in a change of 2.7% among films, against a bar of 2% and 22% for predicting no change", "least_change_taken_as_resolved": "4%"}, "mean coordination number": {"bar": "missed, with an error in a change of 13% (15% among films), against a bar of 10% and 69% for predicting no change", "least_change_taken_as_resolved": "17%"}}}, "known_limit": "In the comparison with measurements, five of nine films with much La or Zr had a calculated κ of 1.6 to 1.8 times the measured one, though two of LaLuO₃ had a third too little. So a rise in κ that comes from adding either may not be real.", "atoms_in_the_cell": {"O": 71, "Ta": 18, "Zr": 13}, "density_g_per_cm3": 6.878, "youngs_modulus_gpa": 106.307, "mean_coordination": 5.871, "mean_bond_length_angstrom": 2.026, "formation_energy_ev_per_atom": -3.266, "static_dielectric_constant": 20.06, "refractive_index": 2.145, "tauc_gap_ev": 4.919, "bulk_modulus_gpa": 84.507, "shear_modulus_gpa": 41.194, "electronic_dielectric_constant": 4.427, "hse06_gap_between_levels_at_gamma_ev": 4.9, "failures": [], "structure_from_the_learned_potential": {"cubic_cell_side_angstrom": 11.154, "positions_angstrom": {"O": [[3.921, 5.195, 1.286], [8.004, 10.636, 6.206], [4.504, 9.248, 0.006], [9.849, 10.164, 9.899], [1.969, 7.921, 6.049], [10.797, 1.359, 10.464], [9.087, 9.252, 4.176], [5.239, 10.553, 6.305], [0.059, 6.25, 0.449], [1.27, 9.29, 9.482], [3.928, 1.414, 2.459], [3.512, 8.06, 4.008], [2.653, 2.346, 4.381], [7.798, 2.413, 2.806], [0.088, 3.932, 9.894], [6.062, 10.358, 2.697], [2.411, 7.782, 0.777], [2.284, 3.107, 9.043], [8.411, 8.332, 7.736], [11.118, 6.872, 8.226], [4.822, 2.471, 9.623], [1.47, 4.159, 1.673], [7.598, 5.84, 1.104], [5.463, 3.474, 2.604], [4.668, 4.974, 8.73], [6.704, 5.394, 3.585], [5.809, 1.62, 4.597], [7.254, 8.807, 0.295], [7.298, 5.757, 7.252], [2.402, 4.532, 6.598], [0.607, 5.593, 4.911], [9.52, 2.256, 8.149], [0.466, 10.17, 1.108], [9.534, 0.327, 2.281], [8.74, 4.607, 9.406], [10.493, 4.623, 7.215], [6.672, 10.338, 9.315], [8.968, 7.181, 9.995], [3.018, 10.142, 2.396], [9.507, 8.64, 1.525], [4.41, 0.148, 9.129], [0.576, 8.557, 3.23], [4.336, 6.766, 6.159], [0.03, 1.429, 6.162], [5.877, 4.372, 0.092], [9.343, 7.117, 5.767], [8.74, 4.439, 5.082], [7.81, 1.998, 10.29], [5.393, 4.039, 5.946], [5.943, 0.698, 0.477], [5.723, 7.626, 8.576], [3.754, 1.974, 6.994], [7.968, 2.187, 5.719], [9.971, 3.144, 0.869], [3.386, 9.036, 7.79], [0.353, 10.957, 4.088], [3.561, 4.676, 4.16], [6.522, 1.461, 7.855], [1.1, 1.65, 1.936], [10.386, 2.852, 3.996], [3.248, 2.861, 0.417], [2.439, 5.203, 10.399], [0.112, 9.508, 6.9], [9.723, 6.178, 2.859], [5.476, 7.343, 1.982], [2.033, 6.426, 2.853], [2.638, 10.592, 5.236], [2.391, 6.613, 8.382], [2.023, 0.769, 10.373], [1.806, 0.341, 7.721], [6.442, 8.353, 5.505]], "Ta": [[4.222, 4.147, 10.481], [6.58, 0.733, 6.185], [1.813, 5.918, 0.921], [2.997, 1.369, 8.696], [8.149, 8.762, 5.843], [1.402, 8.132, 7.919], [9.961, 5.791, 4.606], [5.956, 5.415, 1.859], [5.491, 6.102, 7.508], [2.291, 8.428, 2.531], [10.26, 9.777, 2.81], [0.442, 10.691, 10.514], [3.591, 3.36, 5.751], [9.657, 2.202, 2.459], [9.462, 2.938, 9.85], [6.217, 1.134, 9.798], [0.9, 10.94, 6.056], [5.79, 9.064, 1.349]], "Zr": [[9.814, 2.863, 6.218], [1.23, 4.933, 8.425], [4.796, 9.328, 9.208], [3.29, 3.42, 2.487], [8.304, 9.069, 9.627], [9.322, 6.785, 0.876], [1.159, 2.654, 0.086], [9.136, 6.134, 8.129], [6.845, 3.595, 4.503], [2.517, 6.281, 4.887], [4.026, 8.994, 5.81], [5.884, 1.254, 2.42], [2.155, 0.582, 3.246]]}}, "structure_relaxed_by_dft": {"cubic_cell_side_angstrom": 11.043, "positions_angstrom": {"O": [[3.873, 5.215, 1.24], [7.84, 10.433, 6.165], [4.425, 9.057, 11.006], [9.809, 10.05, 9.92], [1.923, 7.927, 5.917], [10.699, 1.327, 10.49], [8.919, 9.144, 4.112], [5.122, 10.461, 6.202], [0.056, 6.118, 0.295], [1.284, 9.241, 9.387], [3.905, 1.427, 2.393], [3.424, 8.026, 3.867], [2.615, 2.324, 4.295], [7.816, 2.352, 2.852], [0.059, 3.844, 9.789], [6.055, 10.336, 2.877], [2.286, 7.754, 0.63], [2.24, 3.028, 8.955], [8.372, 8.213, 7.669], [11.017, 6.822, 8.132], [4.788, 2.362, 9.602], [1.463, 4.124, 1.632], [7.51, 5.883, 1.069], [5.446, 3.479, 2.533], [4.606, 4.795, 8.573], [6.662, 5.406, 3.562], [5.634, 1.723, 4.598], [7.21, 8.831, 0.383], [7.231, 5.7, 7.192], [2.394, 4.378, 6.545], [0.629, 5.582, 4.931], [9.348, 2.101, 8.181], [0.733, 10.029, 1.268], [9.432, 0.354, 2.215], [8.597, 4.526, 9.329], [10.416, 4.54, 7.184], [6.61, 10.15, 9.18], [8.855, 7.081, 9.901], [3.194, 10.044, 2.327], [9.556, 8.573, 1.442], [4.37, 0.065, 9.065], [0.581, 8.546, 3.343], [4.228, 6.705, 6.018], [0.054, 1.516, 6.073], [5.849, 4.404, 0.075], [9.216, 6.902, 5.628], [8.495, 4.376, 5.306], [7.669, 1.925, 10.363], [5.366, 4.119, 5.929], [5.848, 0.348, 0.538], [5.589, 7.414, 8.444], [3.842, 1.943, 6.945], [7.904, 2.022, 5.603], [9.747, 3.211, 0.904], [3.321, 8.963, 7.648], [0.249, 10.982, 4.032], [3.557, 4.662, 4.107], [6.505, 1.395, 7.847], [0.832, 1.705, 2.017], [10.243, 3.304, 3.957], [3.235, 2.831, 0.421], [2.433, 5.123, 10.226], [0.057, 9.449, 6.813], [9.656, 6.02, 2.808], [5.43, 7.411, 1.959], [1.954, 6.438, 2.734], [2.564, 10.56, 5.05], [2.391, 6.544, 8.204], [2.043, 0.755, 10.309], [1.807, 0.343, 7.59], [6.3, 8.197, 5.495]], "Ta": [[4.216, 4.105, 10.356], [6.489, 0.719, 6.139], [1.805, 5.884, 0.843], [3.012, 1.318, 8.596], [8.045, 8.56, 5.771], [1.392, 8.094, 7.781], [9.882, 5.48, 4.522], [5.893, 5.493, 1.845], [5.403, 5.903, 7.304], [2.183, 8.447, 2.38], [10.135, 9.716, 2.82], [0.508, 10.566, 10.517], [3.608, 3.293, 5.662], [9.806, 2.234, 2.468], [9.296, 2.903, 9.857], [6.148, 1.001, 9.746], [0.857, 10.872, 5.945], [5.701, 9.19, 1.356]], "Zr": [[9.632, 2.794, 6.327], [1.241, 4.873, 8.292], [4.734, 9.105, 9.086], [3.302, 3.425, 2.455], [8.257, 8.976, 9.585], [9.282, 6.706, 0.878], [1.172, 2.669, 0.031], [9.046, 6.091, 8.033], [6.819, 3.571, 4.424], [2.483, 6.284, 4.756], [4.019, 8.865, 5.671], [5.92, 1.259, 2.419], [2.185, 0.546, 3.161]]}}, "run_times": ["melt and quench on the learned potential PET-MAD-S 1.6 (with VASP's single points, to correct its pressure), 6 runs (99 to 102 atoms): 4,902 to 6,253 s each on 4 vCPUs (AMD EPYC, Intel Xeon).", "r²SCAN+rVV10 relaxation in VASP, 6 runs (99 to 102 atoms): 491 to 1,187 s each on 16 vCPUs (AMD EPYC).", "r²SCAN response to a field in VASP, 4 runs (99 to 102 atoms): 1,424 to 2,882 s each on 16 vCPUs (AMD EPYC).", "r²SCAN+rVV10 force constants in VASP, 4 runs (99 to 102 atoms): 530 to 809 s each on 16 vCPUs (AMD EPYC).", "r²SCAN+rVV10 elastic constants in VASP, 5 runs (99 to 102 atoms): 790 to 1,266 s each on 16 vCPUs (AMD EPYC).", "HSE06 levels in VASP, 4 runs (99 to 102 atoms): 259 to 367 s each on 16 vCPUs (AMD EPYC).", "r²SCAN optical spectrum in VASP, 4 runs (99 to 102 atoms): 481 to 1,078 s each on 16 vCPUs (AMD EPYC, Intel Xeon).", "r²SCAN+rVV10 elastic constants in VASP, with no result: 1,421 s on 16 vCPUs (AMD EPYC)."]}